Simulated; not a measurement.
{"formula": "ZnSe", "space_group": "F-43m", "property": "a dopant's or impurity's charge states, levels and formation energy", "of": {"defect": "S on Se's site"}, "series": ["Guests on Se's site in ZnSe (F-43m)", "S on Se's site in different crystals"], "results": {"r²SCAN": {"method": {"name": "r²SCAN supercell at one k-point, searched from several starting structures in PBEsol, corrected for its size, and set against HSE06's band edges, with the energies of the states that are stable or nearly so from a larger supercell of 128 atoms", "program": "VASP 6.6.1 for the supercells and the alignment of the band edges, and our DFT code for the host's permittivities, gap in HSE06 and competing phases, with our own scripts for the search, the relaxations and the size correction", "known_error": "As it's run here, against 16 measured levels of s and p elements on a site (12 in Si or Ge), this method was 0.09 eV off on average, or 7% of the gap (34% at worst), where guessing mid-gap is 31% off. That passed our mark. It gave no value for 2 more. The tests of the method as it's run here weren't blind: the calculation, and our rules for which values count, were refined after results on those cases had been seen, though nothing was fitted to them. Formation energies were checked only for 8 interstitial 3d metals in Si, and were 0.43 eV (16%) from measured ones on average, and mostly too low.", "formation_energies": "They are VASP's, all lowered by 0.03 eV, which is our DFT code's difference from it on single points at a charge of 0, each with its own elements. That is because VASP's PAW files here are lighter."}, "values": {"host_band_gap_in_HSE06_eV": 2.42, "stable_charges": [0], "transition_levels": [], "formation_energy_with_fermi_level_at_valence_band_top_eV": {"0": 0.07}, "formation_energy_with_fermi_level_in_mid_gap_eV": 0.07, "growth_for_these_energies": {"favours_the_defect": "most", "chemical_potentials_from_elements_at_0_K_eV": {"S": -0.26, "Se": 0.0}, "in_equilibrium_with": ["solid ZnS from the Materials Project"]}}, "bader_charges": {"method": "Bader's partition of r²SCAN's density in our DFT code, on VASP's structures and spins, in units of e. They are usually much smaller than formal charges.", "by_the_cell's_charge": {"0": {"guest": -0.96, "atom_that_it_replaces": -0.84, "nearest_neighbours": [{"element": "Zn", "count": 4, "mean_charge": 0.88, "in_the_perfect_crystal": 0.84}]}}}, "second_code": {"method": "Our DFT code repeated the stable states in r²SCAN as single points on VASP's structures and spins, with its own PAW files and its own energies of the elements. It then searched each for a lower electronic state, with the spin free and the atoms held. The structures, the band edges, any change in a larger supercell and any hydrogen-like estimate are taken from the first calculation, so those aren't checked.", "formation_energy_from_the_elements_in_mid_gap": {"VASP_eV": -0.17, "dft_eV": -0.2, "difference_as_percent": -18.6}, "search_by_charge": {"0": "It found no state more than 0.05 eV lower."}}}, "HSE06": {"method": {"name": "HSE06 supercell at one k-point, with the atoms relaxed from where r²SCAN left them after a search in PBEsol, and corrected for its size, with r²SCAN's changes of energy in a larger supercell of 128 atoms", "program": "Our DFT code, after the semilocal runs in VASP 6.6.1, with our own scripts for the search, the relaxations and the size correction", "known_error": "As it's run here, against 18 measured levels of s and p elements on a site (13 in Si or Ge), this method was 0.08 eV off on average, or 9% of the gap (36% at worst), and mostly too high, where guessing mid-gap is 32% off. That passed our mark. The tests of the method as it's run here weren't blind: the calculation, and our rules for which values count, were refined after results on those cases had been seen, though nothing was fitted to them."}, "values": {"host_band_gap_eV": 2.42, "stable_charges": [0], "transition_levels": []}}, "DD-RSH-CAM": {"method": {"name": "DD-RSH-CAM supercell at one k-point, with the atoms relaxed from where r²SCAN left them after a search in PBEsol, and corrected for its size, with r²SCAN's changes of energy in a larger supercell of 128 atoms", "program": "Our DFT code, after the semilocal runs in VASP 6.6.1, with our own scripts for the search, the relaxations and the size correction", "known_error": "As it's run here, against 16 measured levels of s and p elements on a site (13 in Si or Ge), this method was 0.10 eV off on average, or 10% of the gap (42% at worst), and mostly too high, where guessing mid-gap is 31% off. That passed our mark. It gave no value for 2 more. The tests of the method as it's run here weren't blind: the calculation, and our rules for which values count, were refined after results on those cases had been seen, though nothing was fitted to them."}, "values": {"host_band_gap_eV": 3.08, "stable_charges": [0], "transition_levels": []}}}, "agreement": "The functionals r²SCAN, HSE06 and DD-RSH-CAM agree that this defect stays neutral, with no donor or acceptor level. These results aren't independent: the hybrids start from r²SCAN's structures and spins, or from each other's, and try no other charge, and r²SCAN takes HSE06's band edges.", "formation_energy_from_the_elements_in_mid_gap": {"about": "The guest comes from its element at 0 K, and any atom that it replaces returns to its own, so no compound limits their chemical potentials. The Fermi level is in the middle of HSE06's gap, and each method has its own lowest charge there. The elements have r²SCAN's structures and magnetic orders in each method, but for weak moments and moves worth under 0.05 eV, and any change that r²SCAN found in a larger supercell is added in each. Unless it's noted otherwise, the r²SCAN and rev-vdW-DF2 values are VASP's, shifted by our DFT code's difference from it on single points in r²SCAN. The HSE06 value comes from the same code and supercells as its levels, with no dispersion forces. The rev-vdW-DF2 value comes from single points in VASP on r²SCAN's structures and spins, at each charge within 0.5 eV of the lowest in r²SCAN. HSE06's and rev-vdW-DF2's formation energies haven't been checked against measurements.", "r²SCAN": {"program": "VASP, shifted towards our DFT code", "charge": 0, "energy_eV": -0.2}, "HSE06": {"program": "our DFT code", "charge": 0, "energy_eV": -0.18, "by_charge_with_fermi_level_at_valence_band_top_eV": {"0": -0.18}}, "rev-vdW-DF2": {"program": "VASP, shifted towards our DFT code", "charge": 0, "energy_eV": -0.3}, "agreement": {"on_the_sign": "they agree", "spread_eV": 0.12, "spread_as_percent_of_the_mean_size": 53}}, "explaining_quantities": {"about": "These are for the first supercell, and the charges that came out stable, except those whose energy is only an estimate. Each functional relaxes from the last one's structure, and stops once it's predicted to gain under 8 meV more (16 in r²SCAN, after its first step), so distances may be a few hundredths of an Å off its own minimum, or still the last one's. One k-point can split bonds that should be equal, by as much as 6% for a soft centre in a narrow gap, and so a splitting of that size doesn't show a real distortion. A guest's move off its site may be false too. Orbitals are Kohn–Sham ones at the supercell's one k-point, which misses the band edges, and count from that functional's own valence-band top with no correction for the cell's charge, so they aren't transition levels. The nearest atoms needn't all be bonded.", "host_band_edges_on_r²SCAN's_structure_with_the_mean_potentials_aligned": {"r²SCAN": {"valence_band_top_eV": 0.0, "conduction_band_bottom_eV": 1.86}, "HSE06": {"valence_band_top_eV": -0.34, "conduction_band_bottom_eV": 2.08}}, "host_static_permittivity_in_r²SCAN_principal_values": [9.5, 9.5, 9.5], "r²SCAN": {"moments_and_shares": "within VASP's atomic spheres", "nearest_atoms_of_the_replaced_atom_Å": {"Zn": [2.45, 2.45, 2.46, 2.46]}, "by_charge": {"0": {"no_atom_moved_in_this_functional": true, "nearest_atoms_Å": {"Zn": [2.36, 2.36, 2.37, 2.37]}, "guest_off_its_site_Å": 0.0, "largest_move_of_a_host_atom_Å": 0.09, "the_cell's_moment_μB": 0, "highest_filled_orbital": {"eV": -0.09, "percent_on_the_guest": 2}, "lowest_empty_orbital": {"eV": 2.88, "percent_on_the_guest": 3}}}}, "HSE06": {"moments_and_shares": "Hirshfeld's and Voronoi's, in our DFT code", "nearest_atoms_of_the_replaced_atom_Å": {"Zn": [2.45, 2.45, 2.46, 2.46]}, "by_charge": {"0": {"no_atom_moved_in_this_functional": true, "nearest_atoms_Å": {"Zn": [2.36, 2.36, 2.37, 2.37]}, "guest_off_its_site_Å": 0.0, "largest_move_of_a_host_atom_Å": 0.09, "the_cell's_moment_μB": 0, "highest_filled_orbital": {"eV": -0.13, "percent_on_the_guest": 2}, "lowest_empty_orbital": {"eV": 3.5, "percent_on_the_guest": 2}}}}, "DD-RSH-CAM": {"moments_and_shares": "Hirshfeld's and Voronoi's, in our DFT code", "nearest_atoms_of_the_replaced_atom_Å": {"Zn": [2.45, 2.45, 2.46, 2.46]}, "by_charge": {"0": {"no_atom_moved_in_this_functional": true, "nearest_atoms_Å": {"Zn": [2.36, 2.36, 2.37, 2.37]}, "guest_off_its_site_Å": 0.0, "largest_move_of_a_host_atom_Å": 0.09, "the_cell's_moment_μB": 0, "highest_filled_orbital": {"eV": -0.13, "percent_on_the_guest": 1}, "lowest_empty_orbital": {"eV": 4.15, "percent_on_the_guest": 3}}}}}, "structure": {"host": {"relaxed_in": "r²SCAN", "relaxed_by": "our DFT code", "cell": {"a": 5.667}, "sites": [["Zn", "4a", 0, 0, 0], ["Se", "4c", 0.25, 0.25, 0.25]], "starting_structure": "a measured one from the Crystallography Open Database"}, "defect_in_r²SCAN": {"supercell_vectors_Å": [[-8.5, 0.0, 8.5], [0.0, 8.5, 8.5], [-8.5, 8.5, 0.0]], "the_16_nearest_atoms_from_the_guest_by_charge_Å": {"0": [["Zn", 1.36, -1.36, 1.36], ["Zn", -1.36, -1.36, -1.37], ["Zn", -1.37, 1.37, 1.37], ["Zn", 1.37, 1.37, -1.37], ["Se", 0.0, 2.82, 2.82], ["Se", -2.82, 0.0, 2.82], ["Se", 2.82, 0.0, 2.82], ["Se", -2.82, -2.82, 0.0], ["Se", 2.82, 2.82, -0.01], ["Se", -2.82, 2.82, 0.0], ["Se", 0.0, -2.82, 2.82], ["Se", 2.82, -2.82, 0.0], ["Se", 0.0, -2.82, -2.82], ["Se", 2.82, 0.0, -2.82], ["Se", 0.0, 2.82, -2.82], ["Se", -2.82, -0.01, -2.82]]}}}, "notes": {"on all the methods": ["Charges from +2 to −2 were calculated, in a supercell of 54 atoms whose images lie 12.0 Å apart. There, at one mean-value k-point, away from Γ, VASP relaxed 21 defect structures with PBEsol, and then, with r²SCAN, the best at each charge that the defect held. A relaxation stops, often at its first step in the second functional, once it is predicted to gain under 4 meV more in the first or 8 meV in the second (16 after its first step), and that gain is counted. One that runs out of steps may have up to 50 meV left. The size correction (after Kumagai and Oba) uses a static permittivity of 9.5. Of the structures in PBEsol, 4 began from random distortions, at a charge of 0. Where PBEsol left other forms near the best there, the lowest few were relaxed in r²SCAN too. That stage found no clearly lower state that is counted.", "At a charge of 0, it has 4 Zn at 2.37 Å, where Se had 4 Zn at 2.45 Å.", "An electron that might trap itself beside it wasn't sought.", "Only the nearest neighbours are listed, so longer bonds may be left out.", "Every value leaves out spin–orbit coupling, which in r²SCAN narrows the host's gap by 0.12 eV (7%).", "The host was relaxed with its symmetry kept. On a coarser k-mesh that both codes took, VASP's gap with the supercell's PAW files differs from our DFT code's in HSE06 by −0.020 eV (−0.8%), and in DD-RSH-CAM by −0.033 eV (−1.1%).", "DD-RSH-CAM's share of exact exchange comes from the electronic permittivity in r²SCAN, and wasn't made self-consistent. Fitted to the screening in the random-phase approximation on r²SCAN's bands, its inverse range is 1.23 Å⁻¹.", "The search can still miss a lower structure. In 91 settled defects of a random sample, twelve further random starting structures at each charge that they held lowered the least energy at some Fermi level by over 0.1 eV in 11, in r²SCAN's first supercell. The median of those falls was 0.4 eV (17% of the gap), and the largest 1.9 eV. Counting unstable charges too, 27 of 424 states fell by over 0.1 eV. This record's values include no such further random structures.", "To scale any error here, 0.1 eV is 4.1% of this crystal's gap in HSE06. The tests and other runs of ours that the methods' notes cite mostly used earlier builds of the programs."], "on r²SCAN": ["Aligned by the mean electrostatic potential, HSE06's valence-band top lies 0.34 eV below r²SCAN's, and its conduction-band bottom 0.22 eV above r²SCAN's, whose gap is 1.86 eV with the supercell's settings. Unless it is said below, a deep level stays put while those edges move, so its depth changes by that edge's shift.", "With r²SCAN, VASP also relaxed the states that are stable or nearly so in a larger supercell, of 128 atoms whose images lie 16.0 Å apart, and corrected them likewise. That changed their energies by −0.01 eV at 0. The results include those changes, while the structures are the first cell's. Any other charge takes the change of the nearest one that was repeated. Counting from the valence-band top, the first cell alone gave no level in the gap.", "The defect is neutral at every Fermi level, with no level in the gap.", "With the Fermi level at the valence-band top, the formation energy is 1.61 eV at a charge of +2. By these runs that charge is never stable, and in a larger cell the defect may not keep it.", "HSE06 often makes so wide a gap too narrow, by a few tenths of an eV or, in the widest, by over 2 eV, so levels may lie further from one edge or both than is given, and one just inside the true gap may be missed. The edges' error also passes into the formation energies of charged states, and of those with a shallow or localised carrier.", "The chemical potentials rest on energies at 0 K in r²SCAN, by our DFT code, of the elements, the host and any competing phases, each relaxed within its symmetry and searched for lower magnetic states in small cells. Those phases were picked from lists of known and predicted crystals by earlier calculations and learned potentials' estimates, so one may have been missed. Unmeasured cells that seem to be only the host with a little of the guest weren't counted.", "The formation energy depends only on the difference between the two chemical potentials, and other pairs may give the same."], "on HSE06": ["Our DFT code then relaxed the perfect cell and two of the defect's structures in HSE06, on the same lattice. The perfect cell's atoms hardly moved. The valence-band top is the perfect cell's highest level, moved by HSE06's step from its k-point to the true top, and the gap of 2.4 eV is HSE06's by our DFT code.", "At each structure's end our DFT code searched for a lower electronic state, with the net spin free. The atoms were held in that search, so it can miss a state that is lower only once they have moved. For the states that count it found none more than 0.03 eV lower.", "With r²SCAN, VASP also relaxed the states that are stable or nearly so in a larger supercell, of 128 atoms whose images lie 16.0 Å apart, and corrected them likewise. That changed their energies by −0.01 eV at 0. HSE06 wasn't run in that cell, and its energies at those charges are given the same changes. Any other charge takes the change of the nearest one that was repeated.", "The defect is neutral at every Fermi level, with no level found in the gap. No positive state was found to be stable in the gap. No negative state was found to be stable in the gap.", "Counting from the valence-band top, the study from r²SCAN's energies, in the same gap, has no level in the gap.", "The defect's own relaxation in HSE06 gained 0.01 eV at +2 and 0.00 eV at 0.", "HSE06 often makes so wide a gap too narrow, by a few tenths of an eV or, in the widest, by over 2 eV, so levels may lie further from one edge or both than is given, and one just inside the true gap may be missed."], "on DD-RSH-CAM": ["Our DFT code then relaxed the perfect cell and two of the defect's structures in DD-RSH-CAM, on the same lattice. The perfect cell's atoms hardly moved. The valence-band top is the perfect cell's highest level, moved by DD-RSH-CAM's step from its k-point to the true top, and the gap of 3.1 eV is DD-RSH-CAM's by our DFT code. DD-RSH-CAM's share of exact exchange falls from 100% at short range to 16% at long range, which is the inverse of the crystal's electronic permittivity, and is half way between at 0.4 Å.", "At each structure's end our DFT code searched for a lower electronic state, with the net spin free. The atoms were held in that search, so it can miss a state that is lower only once they have moved. For the states that count it found none more than 0.03 eV lower.", "With r²SCAN, VASP also relaxed the states that are stable or nearly so in a larger supercell, of 128 atoms whose images lie 16.0 Å apart, and corrected them likewise. That changed their energies by −0.01 eV at 0. DD-RSH-CAM wasn't run in that cell, and its energies at those charges are given the same changes. Any other charge takes the change of the nearest one that was repeated.", "The defect is neutral at every Fermi level, with no level found in the gap. No positive state was found to be stable in the gap (though the crossing (+2/0) lies only 0.48 eV inside the valence band). No negative state was found to be stable in the gap.", "Counting from the valence-band top, the study from r²SCAN's energies, in HSE06's gap of 2.4 eV, has no level in the gap.", "The defect's own relaxation in DD-RSH-CAM gained 0.04 eV at +2 and 0.00 eV at 0."]}, "run_times": ["HSE06 single point, with a search for lower states, in our DFT code (54 atoms): 165 s on 8 vCPUs (AMD EPYC).", "HSE06 relaxation, with a search for lower states, in our DFT code (54 atoms): 67 s on 8 vCPUs (AMD EPYC).", "HSE06 band edges of the host in our DFT code (2 atoms): 4 s on 16 vCPUs (AMD EPYC).", "HSE06 relaxation, with a search for lower states, in our DFT code, 2 runs (54 atoms): 11 to 12 s each on one H200.", "DD-RSH-CAM single point, with a search for lower states, in our DFT code (54 atoms): 207 s on 8 vCPUs (AMD EPYC).", "DD-RSH-CAM relaxation, with a search for lower states, in our DFT code (54 atoms): 143 s on 8 vCPUs (AMD EPYC).", "DD-RSH-CAM band edges of the host in our DFT code (2 atoms): 8 s on 16 vCPUs (AMD EPYC).", "DD-RSH-CAM relaxation, with a search for lower states, in our DFT code, 2 runs (54 atoms): 16 to 18 s each on one H200.", "HSE06 single point of a reference in our DFT code, 2 runs (3 to 32 atoms): 17 to 44 s each on 8 vCPUs (AMD EPYC).", "r²SCAN single point, with a search for lower states, in our DFT code, 2 runs (54 atoms): 35 to 53 s each on 8 vCPUs (AMD EPYC, Intel Xeon).", "r²SCAN single point of a reference in our DFT code, 2 runs (3 to 32 atoms): 3 to 7 s each on 8 vCPUs (AMD EPYC)."]}